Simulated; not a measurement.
{"film": "amorphous In–Ga–Zn oxide (In:Ga:Zn = 1:1:4)", "defect": "one F in place of an O", "series": "F atoms in place of O in amorphous In–Ga–Zn oxide (In:Ga:Zn = 1:1:4), from site to site", "method": "Plane-wave PAW DFT in our DFT code, at the one k-point (¼, ¼, ¼) and at the film's own fixed lattice. r²SCAN found the structures, with the middle of a smooth cutoff at 330 eV in the searches and then at 540 eV. HSE06, DD-PBE0 and HISS are single points at those structures, at 510 eV. DD-PBE0 has 1/ε∞ = 0.272 of exact exchange, by the film's calculated ε∞, and HISS is a double range-separated hybrid. An even number of electrons was relaxed without spin, and then tested for a lower magnetic state in r²SCAN, but not in the hybrids. \"HSE06, relaxed\" is no single point, but has each structure converged again in HSE06. At each charge DFT relaxed starting structures about the site. Where a first round of those gave a form of the wanted sort, with an even number of electrons, a learned potential proposed more. The lowest form of that sort was taken, which needn't be the lowest in the cell. Where hops were searched, it then settled, step by step, into any lower minimum that it reaches with its charge kept, either over less than 0.2 eV or, if that minimum is no hop away, by a way no higher than its lowest hop. The film wasn't annealed about it. At +1 it's the ion F⁻ at the chosen O's site, or within 2.5 Å of it. At −1, r²SCAN searched for a form that traps two further electrons on metals, of which one lies within 4.2 Å of that site or of the ion. Where there is none, or the level (+1/−1) lies over the conduction edge, it's a shallow donor as far as this search shows, and any such trap is at most metastable. Its starts had the ion at or beside its site, so that form and level are for an ion that has had no time to diffuse away. Parting into a neutral vacancy and a distant ion is often lower, and is estimated apart, where both were calculated. That adds the vacancy's formation energy to that of the added ion that is its cell's lowest in r²SCAN, with no interaction or barrier. Charge 0 wasn't searched, since all three traps of one electron that we tested gave it to the band in a larger cell. A formation energy has the Fermi level at the same method's conduction edge, counts F from ½F₂ and O from ½O₂ at rest, and has Kumagai and Oba's correction for a charge's images. A level (q/q′) is the Fermi level at which those charges' lowest forms tie. Unless they say otherwise, levels are counted from the same method's conduction edge in the perfect cell, with its atoms at rest, so a positive one is in the band. The valence edge is that cell's highest filled level, and a level under it means that the holes would rather be in the band. Two charges' forms may lie at different places, and what is calculated from both then includes the energy of that move. The edges are from a 2×2×2 mesh through Γ. Electrons that spread over more than a quarter of the atoms are the band's, and give no value. Atoms' charges and spins, lengths and harmonic wavenumbers are r²SCAN's, the last with all but the defect's own atoms held. A free energy adds the ideal gases, those atoms' modes and an O₂'s spin states, less the chosen O's three modes for each O of the film that those atoms include or replace, and no other change in the film's vibrations or edges. To see whether the glass itself had relaxed, each of r²SCAN's forms was undone and relaxed, which can miss a gain. A form one hop away wasn't, and may include one. It's the end of a hop that was recorded, and others may end lower. In, Ga and Zn count as bonded to O, F or N within 2.65, 2.35 and 2.5 Å, and to Cl within 0.35 more. Two anions are bonded within 2.1 Å, or 2.3 with Cl. A metal's count of O leaves out an added O₂. Its bond to O is broken or made if it passes that length by 0.15 Å on both sides. Coordinates are in Å from the middle of the defect's anions, or from the O that has most of a lone hole, as are a form's distances to the chosen site and to other forms. The film's change leaves out any atom that is added or taken out, with its bonds.", "film's_making": "The film is modelled by 6 cubic, periodic and stoichiometric cells of 156 atoms, with no surface and no hydrogen of their own. A learned potential cooled each from a melt, at 10 K/ps from 1,900 to 700 K, at no pressure. 2 more of this film's cells were dropped for beginning to crystallise. r²SCAN relaxed the cells to zero pressure, though a cube keeps a shear stress of about 1 GPa, and aged them: it put a vacancy (neutral, and +2) or a proton at each O, or a hydride beside each metal atom, relaxed, undid that and relaxed again, and kept any form that was over 0.04 eV lower with no O–O or metal–metal bond. A wider search can still find lower ones. A sputtered or ALD film isn't made so, and its structure may differ.", "known_errors": "At 30 sites of ten such defects in three compositions, r²SCAN's search was repeated with up to twice the starts and other random shakes. Of their 55 forms, 51 kept their energy within 0.05 eV. The other four differed by 0.3 to 0.5 eV (20 to 35% of r²SCAN's mean gap), two each way, so a search can miss a lower form. The two that fell were among the five traps beside F or Cl, so the level (+1/−1) may well be too high, there by 0.15 eV. In cells four times as large, relaxed again in r²SCAN at the lower cutoff and with no new search, 55 formation energies moved by 0.13 eV, and 39 levels by 0.12 (root mean squares; both about 9% of that gap). Those of charged added O, of two holes and of two trapped electrons moved by up to 0.5. At the same structures, 16 r²SCAN levels differed in VASP by 0.04 eV, and 47 formation energies by 0.08 (root mean squares; 3 and 6% of that gap). From each method's conduction edge, 27 two-electron levels of added O, and of N, F or Cl in an O's place, lay on average 0.60 eV higher in r²SCAN than in the RPA with G₀W₀'s edge, and 0.42 higher in HSE06 (20 and 14% of G₀W₀'s gap). DD-PBE0's and HISS's differed from the RPA's by 2 and 4% of it (root mean squares).", "lab_check": "No energy or level of this defect in an amorphous film was compared with a measurement, so those and their trends with composition are unchecked. In crystals, the enthalpies of making ZnF₂ and GaF₃ from their metals' oxides and F₂, with O₂ given off, were compared with measured ones, at 298 K and with r²SCAN's harmonic modes. HSE06's were 2.5% off (0.05 eV for each F; a root mean square), within our bar of 0.2 eV, r²SCAN's and DD-PBE0's 3%, and HISS's 6%. In crystalline In₂O₃ and ZnO, r²SCAN's search found no form that traps further electrons. That agrees with measured films of In₂O₃ and (Mg,Zn)O, in which F is a shallow donor, though most of their F gives no carrier. HSE06's gap of amorphous InGaZnO₄ is 21% under measured ones, and DD-PBE0's and HISS's are 8 to 9% over.", "cell": {"atoms": "In12 Ga12 Zn48 O84", "side_Å": 12.43, "film's_density_g/cm³": 5.7}, "site": "cell 2, site 146 (InGaZn), an O that was chosen at random, apart from its cell's others", "that_O_in_the_perfect_film": {"its_metals_(and_how_many_O_each_has)": "Ga at 1.86 Å (4 O), Zn at 2.06 Å (5 O), In at 2.09 Å (6 O)", "Bader_charge_e": -1.29, "electron's_potential_energy_over_the_mean_at_O_eV": 0.44, "atoms_within_3.5_Å_of_it_xyz": "O 0.00 0.00 0.00; Ga -0.19 0.81 1.66; Zn 0.34 1.42 -1.45; In 1.58 -1.29 -0.45; O 1.44 0.26 2.34; O 1.52 0.10 -2.41; O -1.00 2.44 1.24; O -1.65 1.78 -1.63; O 1.41 2.76 -0.30; O 1.41 -2.42 1.40; O -3.13 -0.19 0.20; In -2.33 -1.50 1.54; O -1.67 0.30 2.74; O -1.46 -2.97 0.25; O 3.35 -0.04 -0.32; Zn 3.00 1.75 0.26"}, "cell's_gap_eV": {"r²SCAN": 1.26, "HSE06": 2.4, "DD-PBE0": 3.3, "HISS": 3.3, "HSE06, relaxed": 2.43}, "calculated_static_permittivity_in_the_correction": 12.2, "charges": [{"charge": "+1", "starting_structures": "22", "it_is": "a fluoride ion", "its_anions": [{"atom": "F", "its_metals_(and_how_many_O_each_has)": "Ga at 2.05 Å (4 O), In at 2.22 Å (5 O), Zn at 2.46 Å (4 O)", "Bader_charge_e": -0.8}], "from_the_chosen_site_Å": 0.2, "film's_change": {"furthest_move": "Ga by 0.35 Å"}, "atoms_within_3.5_Å_xyz": "F 0.00 0.00 0.00; Ga -0.17 1.01 1.77; In 1.65 -1.31 -0.69; Zn 0.40 1.62 -1.80; O 1.45 0.24 2.17; O -0.97 2.47 1.02; O 1.45 0.12 -2.52; O -1.58 1.77 -1.79; O 1.40 -2.37 1.16; O -3.07 -0.17 0.01; In -2.32 -1.47 1.38; O -1.68 0.37 2.62; O 1.42 2.79 -0.52; O -1.45 -2.92 0.06; O 3.34 -0.01 -0.52; Zn 1.00 -1.61 2.92", "its_own_atoms'_wavenumbers_cm⁻¹": [314, 285, 158], "formation_energy_eV": {"r²SCAN": -1.34, "HSE06": -1.1, "DD-PBE0": -0.73, "HISS": -0.76, "HSE06, relaxed": -1.07}, "of_which_the_images'_correction_in_r²SCAN_eV": 0.13, "to_add_for_a_free_energy_eV": {"against": "1 bar of F₂ and 0.2 bar of O₂"}}, {"charge": "−1", "starting_structures": "45, of which 33 shared their charge with a band, or had no bond to hold it", "it_is": "a fluoride ion, with two electrons trapped near it", "its_anions": [{"atom": "F", "its_metals_(and_how_many_O_each_has)": "In at 2.12 Å (5 O), Zn at 2.16 Å (4 O)", "Bader_charge_e": -0.81}], "trapped_electrons": {"of_the_highest_filled_level": "Ga with 3 O has 25% (and gains 0.87 e), Zn with 3 O has 12% (and gains 0.25 e)", "closest_of_those_metals": "Ga–Zn at 2.34 Å, against 5.16 in the perfect film"}, "from_the_chosen_site_Å": 0.3, "film's_change": {"furthest_move": "Ga by 4.10 Å", "move_over_0.5_Å": "2 Ga, 6 Zn, 10 O and 2 In", "bonds_broken": "2 In–O, 3 Ga–O and 5 Zn–O", "bonds_made": "1 In–O, 3 Ga–O and 7 Zn–O"}, "atoms_within_3.5_Å_xyz": "F 0.00 0.00 0.00; In 1.35 -1.48 -0.70; Zn 0.22 1.44 -1.60; Zn 2.12 1.26 0.81; O 1.24 -0.01 -2.47; O -1.79 1.51 -1.52; O 1.05 2.64 -0.21; O 1.02 -2.45 1.21; O 1.77 0.13 2.33; O 3.01 -0.06 -0.37; In -2.73 1.31 0.51; Ga -2.31 -2.10 -0.80; Zn 0.69 -1.41 2.82; O -3.16 -0.75 0.10", "its_own_atoms'_wavenumbers_cm⁻¹": [350, 259, 159], "trapped_electrons'_Kohn–Sham_level_from_the_conduction_edge_eV": {"r²SCAN": -0.11, "HSE06": -0.72, "DD-PBE0": -1.54, "HISS": -1.24, "HSE06, relaxed": -0.8}, "formation_energy_eV": {"r²SCAN": 1.24, "HSE06": 0.94, "DD-PBE0": 0.54, "HISS": 0.55, "HSE06, relaxed": 0.91}, "of_which_the_images'_correction_in_r²SCAN_eV": 0.09, "to_add_for_a_free_energy_eV": {"against": "1 bar of F₂ and 0.2 bar of O₂"}}], "between_the_charges'_forms_in_r²SCAN_Å": {"+1 and −1": 0.3}, "levels_from_the_conduction_edge_eV": {"(+1/−1)": {"r²SCAN": 1.29, "HSE06": 1.02, "DD-PBE0": 0.63, "HISS": 0.66, "HSE06, relaxed": 0.99}}, "stablest_of_these_charges_at_the_conduction_edge,_before_any_hop": {"r²SCAN": "+1", "HSE06": "+1", "DD-PBE0": "+1", "HISS": "+1", "HSE06, relaxed": "+1"}, "those_methods_agree_on_it": true, "notes": ["At charge −1, in r²SCAN, the highest filled level lies over the conduction edge or within 0.3 eV of it, so in a larger cell the band may take its electrons.", "At charge −1, the film doesn't go back once the defect is undone, but in r²SCAN stays 1.68 eV over where it began.", "In r²SCAN, HSE06, DD-PBE0, HISS and relaxed HSE06 it's a shallow donor here, unless the ion can leave its site behind, and this form at −1 is at most metastable."], "note_on_the_runs": "A run of rough relaxations has up to four, with the time of all and the steps of the longest.", "run_times": ["rough r²SCAN relaxations of a search, in our DFT code, 29 runs (156 atoms): 65 to 1,656 s each on 4 vCPUs (AMD EPYC, Intel Xeon).", "relaxations with a learned potential, and not DFT (156 atoms): 6 s on one shared H100.", "r²SCAN relaxation and single point, in our DFT code, 4 runs (156 atoms): 219 to 444 s each on 8 vCPUs (AMD EPYC, Intel Xeon).", "single points in HSE06, DD-PBE0, HISS, with the search for lower states, in our DFT code, 2 runs (156 atoms): 42 to 67 s each on one H100.", "HSE06 relaxation and single point, in our DFT code, 2 runs (156 atoms): 24 to 28 s each on one H100.", "r²SCAN force constants by finite differences, in our DFT code, 3 runs (156 atoms): 214 to 869 s each on 8 vCPUs (AMD EPYC, Intel Xeon).", "the molecule F₂ in each method, with its modes, in our DFT code (2 atoms): 183 s on 8 vCPUs (AMD EPYC).", "the molecule O₂ in each method, in our DFT code (2 atoms): 50 s on one H200.", "rough r²SCAN relaxations of a search, in our DFT code (156 atoms): 28 s on 8 vCPUs (AMD EPYC).", "single points in HSE06, DD-PBE0, HISS, with the search for lower states, in our DFT code (156 atoms): 35 s on one H200.", "HSE06 relaxation and single point, in our DFT code (156 atoms): 18 s on one H200.", "single points in r²SCAN, HSE06, DD-PBE0, HISS, with the search for lower states, in our DFT code (156 atoms): 108 s on one H200.", "single points in HSE06, with the search for lower states, in our DFT code (156 atoms): 43 s on one H200."]}